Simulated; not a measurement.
{"formula": "MgSn2O5", "space_group": "Cmcm", "property": "lattice thermal conductivity", "of": {"temperature_K": 300}, "method": {"name": "the phonons' Boltzmann equation with three-phonon, four-phonon and isotope scattering, and wave-like tunnelling between branches, on forces from r²SCAN", "program": "The DFT code, phono3py 4.13 and FourPhonon 1.3, with our own scripts for the force constants", "known_error": "In our test of r²SCAN near 300 K on 44 crystals that are bonded in three dimensions, it lay typically 13% above single crystals' measured values and 50% above polycrystals', and one in ten was off by a factor of 2."}, "notes": ["The crystal is taken as perfectly ordered, and any mixing of its elements on one kind of site, as in a solid solution, would usually lower the conductivity, and greatly if their masses differ widely.", "The conductivity is a mean over directions, for the perfect lattice as it is at 0 K, whether or not that survives to this temperature.", "The force constants were fitted to the forces in 86 randomly displaced supercells, with Born charges found by perturbation theory with r²SCAN.", "The strongest bonds set the cubic forces' share, which says little of a loosely held atom.", "The carriers' medians are weighted by the heat that each mode carries, and that of the free path needn't be the product of the other two. These medians follow whichever modes still carry the heat, so more scattering can raise them.", "Branches are counted from the lowest at each wavevector.", "The phonons' mesh has 550 wavevectors, and a listed mode's share of the heat is that of all its equivalent wavevectors together. The modes nearest Γ also stand for the longer waves that the mesh misses, so their shares, and those of the lowest frequencies, depend on the mesh.", "Tunnelling between branches is in the conductivity, and is left out of the shares of the heat and of the medians.", "The grains' walls are taken to scatter every phonon. The values by axis within one grain have the bulk crystal's tunnelling.", "An element's sites are numbered in the order in which the structure lists them.", "Wavevectors q are in the reciprocal axes of the conventional cell.", "The values leave out spin–orbit coupling.", "The remaining notes are on the crystal's structure and ground state.", "The gap in r²SCAN is typically 20 to 30% too narrow, by our tests."], "values": {"conductivity_W_per_m_K": 11, "conductivity_by_axis_W_per_m_K": {"a": 11, "b": 10, "c": 12}, "isotopically_pure_conductivity_W_per_m_K": 11, "conductivity_in_100_nm_grains_W_per_m_K": 5.6, "conductivity_by_axis_within_one_100_nm_grain_W_per_m_K": {"a": 6.1, "b": 5.0, "c": 5.5}, "frequency_below_which_heat_is_carried_in_100_nm_grains_cm-1": {"50%": 89, "90%": 274}, "percent_of_heat_by_the_lowest_three_branches_in_100_nm_grains": 58, "lattice_thermal_diffusivity_mm2_per_s": 4.7, "isochoric_heat_capacity_MJ_per_m3_K": 2.39, "heat_carriers": {"median_free_path_nm": 100, "median_speed_km_per_s": 3.3, "median_lifetime_ps": 26, "percent_of_heat_capacity_that_carries_half_the_heat": 0.45}, "frequency_below_which_heat_is_carried_cm-1": {"50%": 56, "90%": 173}, "percent_of_heat_by_frequency_cm-1": {"0 to 50": 43, "50 to 100": 36, "100 to 150": 9, "150 to 200": 4, "200 to 250": 2, "250 to 300": 1, "over 300": 4}, "percent_of_heat_by_branch": {"1": 31, "2": 27, "3": 20, "4": 5, "5": 4, "6": 1, "7 to 48": 13}, "modes_that_carry_the_most_heat": [{"branch": 2, "at": "q = (0, 0, 1/5)", "equivalent_wavevectors": 2, "frequency_cm-1": 25, "speed_km_per_s": 3.7, "lifetime_ps": 340, "percent_of_heat": 5.5}, {"branch": 1, "at": "q = (0, 1/5, 1/5)", "equivalent_wavevectors": 4, "frequency_cm-1": 30, "speed_km_per_s": 3.4, "lifetime_ps": 200, "percent_of_heat": 4.7}, {"branch": 1, "at": "q = (1/11, 0, 0)", "equivalent_wavevectors": 2, "frequency_cm-1": 20, "speed_km_per_s": 2.8, "lifetime_ps": 390, "percent_of_heat": 4.4}, {"branch": 3, "at": "q = (0, 1/5, 0)", "equivalent_wavevectors": 2, "frequency_cm-1": 46, "speed_km_per_s": 7.0, "lifetime_ps": 67, "percent_of_heat": 3.7}, {"branch": 2, "at": "q = (1/11, 0, 0)", "equivalent_wavevectors": 2, "frequency_cm-1": 29, "speed_km_per_s": 3.7, "lifetime_ps": 190, "percent_of_heat": 3.6}, {"branch": 1, "at": "q = (0, 1/5, 0)", "equivalent_wavevectors": 2, "frequency_cm-1": 17, "speed_km_per_s": 2.5, "lifetime_ps": 470, "percent_of_heat": 3.4}, {"branch": 2, "at": "q = (0, 1/5, 1/5)", "equivalent_wavevectors": 4, "frequency_cm-1": 38, "speed_km_per_s": 4.0, "lifetime_ps": 76, "percent_of_heat": 2.5}, {"branch": 2, "at": "q = (1/11, 1/5, 1/5)", "equivalent_wavevectors": 8, "frequency_cm-1": 45, "speed_km_per_s": 3.6, "lifetime_ps": 44, "percent_of_heat": 2.2}], "heat_capacity_weighted_anharmonic_linewidth_percent_of_frequency": 2.3, "cubic_forces_at_classical_thermal_displacements_percent_of_harmonic": 14, "four_phonon_percent_of_heat_carrying_phonons_scattering": 9, "tunnelling_percent_of_conductivity": 3}, "structure": {"cell": {"a": 3.941, "b": 10.319, "c": 10.214}, "sites": [["Mg", "4c", 0, 0.1877, 0.25], ["Sn", "8f", 0, 0.1356, 0.5666], ["O", "4c", 0, 0.7745, 0.25], ["O", "8f", 0, 0.0516, 0.1151], ["O", "8f", 0, 0.3059, 0.0642]], "relaxed_in": "r²SCAN", "starting_structure": "a calculated one from the Materials Project"}, "ground_state": {"method": "r²SCAN", "program": "dft", "energy_above_hull_meV_per_atom": 57, "magnetic_order": "none"}, "notes_on_the_results": {"notes": ["The conductivity would be 11% higher without four-phonon scattering, and unchanged in the relaxation-time approximation.", "Our own correction for the longest sound waves, which phono3py's mesh samples poorly, gives 17% of the conductivity.", "Tunnelling isn't calculated again for the mean values without four-phonon scattering, with one isotope of each element and in grains, but is held at 0.35 W/(m K).", "By the fitted force constants, the lowest optical mode at Γ is 88 cm⁻¹, moving the atoms mostly along b, with 78% of its kinetic energy on Sn and 21% on O (11% on O3); and the lowest mode of the waves that double the cell, at q = (0, 0, 1/2), is 56 cm⁻¹, moving the atoms mostly along b, with 72% of its kinetic energy on Sn and 22% on O.", "A separate calculation of its harmonic spectrum, by frozen waves, found no imaginary mode at its own wavevectors."]}, "run_times": {"this_property": ["Drawing of randomly displaced supercells: 2 s on 4 vCPUs (AMD EPYC).", "r²SCAN single point, 84 runs: from 9 s (64 atoms, 2×2×2 k-mesh) to 29 s (80 atoms, 2×2×2 k-mesh) on 16 vCPUs (AMD EPYC), summing to 21 min.", "r²SCAN single point, 6 runs (48 atoms): from 22 s (2×2×2 k-mesh) to 24 s (8 k-points) on 4 vCPUs (AMD EPYC), summing to 2.3 min.", "r²SCAN DFPT permittivity and Born charges with their ground state (16 atoms, 80 k-points, further k-points of its own for the field's response): 52 s on 4 vCPUs (Intel Xeon 6975P-C).", "phono3py and FourPhonon, phonon Boltzmann transport with three-phonon scattering and randomly sampled four-phonon processes, after a fit of force constants to given forces (16 atoms, 550 three-phonon q-points): 4.4 min on 16 vCPUs (AMD EPYC).", "Together these used 6.9 vCPU-hours."]}}